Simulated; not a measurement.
{"fragment": "Zn(C2H5)", "formula": "ZnC2H5", "face": "Ir(111)", "about": "Part of a network of reactions for the thermal atomic layer deposition of Ir on itself. The slab was cut from the crystal at rev-vdW-DF2's lattice (a = 3.859 Å), and is 11.1 Å thick, with its lowest 67% of atoms held. In rev-vdW-DF2's tests of this slab with Cl, CO and an adatom, a finer k-mesh than the energies' moved an energy of adsorption by up to 0.02 eV (1.0%), a wider cell (where the site was the same) by 0.05 eV (2.3%), and more held layers by 0.06 eV (2.9%), where the percentages are of those energies' mean size.", "method": "Plane-wave PAW DFT. rev-vdW-DF2 made the structures and vibrations, from starts that learned potentials proposed, and r²SCAN+rVV10, optB88-vdW and RPBE are single points on those structures. optB88-vdW is close kin to rev-vdW-DF2, so their agreement shows little, and RPBE has no dispersion, so it binds large fragments too weakly. A star marks what is adsorbed. Each fragment is alone in its cell on a clean face, where a film that grows is crowded and rough. Energies are electronic, with no zero-point energy unless they say so. The slab is Ir96, with its lowest 64 atoms held, in a cell of 1.03 nm² by 30 Å, with a dipole correction. Its k-mesh is 2×2 shifted for structures and 3×3 shifted for energies, which are extrapolated from a Gaussian smearing of 0.2 eV. Each energy had a search for lower electronic states. rev-vdW-DF2's also tested for a magnet, and the other methods have spin only where it found one. Free molecules and solids were relaxed in rev-vdW-DF2 too, in cells and meshes of their own, and each method has one cutoff for them and the slab. Atoms count as bonded within 1.22 times the sum of their covalent radii plus 0.1 Å, and hollows of different stacking aren't told apart. Wavenumbers are with the slab held still, so by the reduced mass the stretch of a bond to one of its atoms is too low, by up to about half where that atom is much the lighter.", "search": "The learned potential PET-MAD relaxed 112 starts, which were made by docking it at random sites. It then tried 64 changes to the lowest. Another learned potential relaxed 144 more starts. DFT relaxed 5 of the proposed structures.", "known_errors": ["Against 9 binding energies of H, O and small molecules on Ru, Rh and Ir, derived from measurements, the mean absolute error was 0.33 eV (29% of the mean size) in rev-vdW-DF2, 0.49 (43%) in r²SCAN+rVV10, 0.33 (29%) in optB88-vdW and 0.29 (25%) in RPBE. In rev-vdW-DF2, all of them were too strong. RPBE's error is mostly that of NH₃ and two alkanes, which it binds too weakly or not at all. In rev-vdW-DF2, 7 differences between them of over 0.2 eV (0.61 on average) were 25% off, and 100% had the right sign. So rev-vdW-DF2 missed our pass mark (0.2 eV and 25%, with differences under 50% off and 85% right in sign). Trends between faces are barely tested. No measured case had a halogen, a precursor or a large ligand, or was on Mo or a compound.", "In all 26 whole reactions that were checked against tabulated enthalpies (of metal halides, carbonyls and RuO₄), all four methods put the way from the gaseous precursor to the film too far uphill, by a mean 1.6 to 1.9 eV a molecule (47% to 57% of the mean size). Their spread doesn't show this error, and how it's shared among the steps is unknown.", "A random 75 early fragments were searched again, about three times as hard and from another seed. In rev-vdW-DF2 that found a state over 0.1 eV lower (3% of a mean formation energy) in 6 of them, by at most 0.8 eV. The larger ones among them had had about 50 to 65 starts on PET-MAD, where later ones have 112."], "first_starts_that_became_something_else_on_PET-MAD": {"Zn* + C2H5*": 24}, "formation_energy_eV": {"reaction": "Zn(solid) + 2 CH4(g) → Zn(C2H5)* + 1.5 H2(g)", "rev-vdW-DF2": 0.38, "r²SCAN+rVV10": 0.45, "optB88-vdW": 0.33, "RPBE": 0.81, "range": "0.48 eV, 97% of their mean size (0.12 eV without RPBE)", "signs": "agree"}, "in_rev-vdW-DF2": {"bonded": "Zn to 3 Ir", "bonds_to_the_slab_Å": {"Zn1–Ir(s)": [2.62, 2.67, 2.67]}, "own_bonds_Å": {"Zn1–C2": 1.97, "C2–H3": 1.1, "C2–H4": 1.1, "C2–C5": 1.53, "C5–H6": 1.1, "C5–H7": 1.1, "C5–H8": 1.1}, "bader_charge_e": 0.36, "bader_charges_e": {"Zn1": 0.59, "C2": -0.25, "H3": 0.0, "H4": 0.0, "C5": 0.04, "H6": -0.01, "H7": -0.0, "H8": -0.01}, "work_function_eV": {"clean": 5.75, "with_it": 5.37}, "d_band_centre_of_the_bonded_atoms_when_clean_eV": -2.13, "largest_move_of_a_slab_atom_Å": 0.03, "wavenumbers_cm-1": "20 37 49 54 63 144 215 222 497 611 888 921 982 1107 1203 1361 1401 1440 1440 2918 2952 2973 2989 3010", "structure_Å": "Zn1 0.00 0.00 2.14; C2 0.06 0.52 4.04; H3 0.91 -0.01 4.48; H4 -0.87 0.13 4.49; C5 0.18 2.03 4.17; H6 -0.68 2.56 3.72; H7 0.21 2.33 5.24; H8 1.09 2.42 3.70; Ir(s) 0.01 -1.55 0.03; Ir(s) -1.38 0.84 0.01; Ir(s) 1.40 0.84 0.01"}, "run_times": ["a search for a fragment's poses with the learned potential PET-MAD (104 atoms): 493 s on 16 vCPUs (AMD EPYC).", "relaxations with a learned potential, and not DFT (104 atoms): 17 s on one shared H100.", "rev-vdW-DF2 relaxation of a slab, 6 runs (96 to 104 atoms): 58 to 1,365 s each on 16 vCPUs (AMD EPYC, Intel Xeon).", "rev-vdW-DF2 single point on a slab, with a search for lower electronic states, 3 runs (96 to 104 atoms): 37 to 640 s each on 16 vCPUs (AMD EPYC).", "r²SCAN+rVV10 single point on a slab, with a search for lower electronic states, 2 runs (96 to 104 atoms): 276 to 343 s each on 16 vCPUs (AMD EPYC).", "optB88-vdW single point on a slab, with a search for lower electronic states, 2 runs (96 to 104 atoms): 70 to 109 s each on 16 vCPUs (AMD EPYC).", "RPBE single point on a slab, with a search for lower electronic states, 2 runs (96 to 104 atoms): 52 to 66 s each on 16 vCPUs (AMD EPYC).", "rev-vdW-DF2 force constants of an adsorbate by finite differences in the DFT code, 2 runs (104 atoms): 872 to 2,327 s each on 16 vCPUs (AMD EPYC, Intel Xeon)."]}